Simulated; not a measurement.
{"film": "amorphous In–Ga oxide (In:Ga = 3:1)", "defect": "one H in an oxygen vacancy", "method": "Plane-wave PAW DFT in VASP 6.6.1, with the potentials In_d, Ga_d_GW, Zn, O and H, at 450 eV, in a periodic amorphous cell of about 72 metal atoms, made self-consistent at the one k-point (¼, ¼, ¼). Each run begins with a rough one in PBEsol, which in a charged cell gives a BRMIX warning, as it starts from neutral atoms. Every run is a single point at a structure that r²SCAN relaxed in our DFT code, in a cell that a learned potential had quenched. A defect's structure is a minimum from a search about one site. It needn't be the lowest there, nor its charge the stable one. The cell has one defect for about 100 O, and a uniform background cancels any charge. Its O are matched to the perfect film's by the least movement, which also names any vacant site, and a distance from the defect is from the nearest of that site and its H. r²SCAN and LAK are meta-GGAs, and HSE06 is a screened hybrid. A quadrupole coupling, as NMR sees it, is C_Q = eQV_zz/h, where V_zz is the largest principal value in size of the electric field gradient at the nucleus, with the atoms at rest and no spin. η is that tensor's asymmetry, from 0 to 1, and near 1 the sign of C_Q means little. Q is 2.85783 for ²H, −25.58 for ¹⁷O, 772 for ¹¹⁵In, 107 for ⁷¹Ga and 122 for ⁶⁷Zn, in mb (Pyykkö, Mol. Phys. 116, 1328, 2018), the last good to 8%. The cores are frozen, so their polarisation is left out. The atoms described are any H, any hydroxyl's O, the nearest metal to any H on metal and, where electrons are trapped, the nearby metal or pair of metals whose spheres gain most s electrons in r²SCAN. Beside an H, those must also match the metals that hold the electrons in our DFT code. If that leaves no O or no metal, the most changed one is added, which is that within 4 Å whose 1s level the defect moves most, up or down. In, Ga and Zn count as bonded to O within 2.65, 2.35 and 2.5 Å, and to H within 2.45, 2.2 and 2.25, and H to O within 1.3. Sites with no such form, which can be most of them, give no value. Two sites that lead to one form count once, and a quantity is over those that have it in all its methods.", "film's_making": "The film is modelled by 8 cubic, periodic and stoichiometric cells of 180 atoms, with no surface and no hydrogen of their own. A learned potential cooled each from a melt, at 10 K/ps from 1,900 to 700 K, at no pressure. r²SCAN relaxed the cells to zero pressure, though a cube keeps a shear stress of about 1 GPa, and aged them: it put a vacancy (neutral, and +2) or a proton at each O, or a hydride beside each metal atom, relaxed, undid that and relaxed again, and kept any form that was over 0.04 eV lower with no O–O or metal–metal bond. A wider search can still find lower ones. A sputtered or ALD film isn't made so, and its structure may differ.", "known_errors": "Against PySCF's r²SCAN with all electrons in 11 small molecules, the gradients at In, Ga and Zn were on average 10 to 12% too small with the usual potentials, and 2 to 4% with semicore ones, which free the next s and p shells. With either they were about 4% too small at O, and 3% too large at H. In four cells of amorphous InGaZnO₄, semicore potentials raised In's by 10%, Ga's by 9% and Zn's by 4%. No value here is corrected for that. In five defects' cells with the usual potentials, a cutoff of 600 eV or four k-points moved an element's in r²SCAN by under 1% on average. No larger cell was tried, and no second code has repeated a film.", "lab_check": "Against seven measured couplings of Zn, Ga and O in crystalline oxides and hydroxides, r²SCAN's median miss was 20%, which misses our bar of 15%, LAK's 20% and HSE06's 18%. r²SCAN's were 20 to 26% too small at three Ga, 43% at the one Zn, and up to 17% too large at three O. With semicore potentials, which we tried afterwards, its median miss was 18%. We found none at In or H, or in a film.", "summary_of": "Quadrupole couplings", "density_g/cm³": 6.51, "cells": 8, "the size of ²H's C_Q at an H on metal at charge +1, in MHz": {"values": 24, "how_many_of_those_are_of_a_form_that": {"lies over another that a wider search found at its site": 1, "leaves a lasting rearrangement of the film": 3, "relaxes to another structure in HSE06": 1}, "mean": {"r²SCAN": 0.047, "LAK": 0.049, "HSE06": 0.048}, "standard_deviation": {"r²SCAN": 0.018, "LAK": 0.019, "HSE06": 0.018}, "least": {"r²SCAN": 0.023, "LAK": 0.024, "HSE06": 0.024}, "most": {"r²SCAN": 0.082, "LAK": 0.086, "HSE06": 0.083}, "mean_by_the_atom's_neighbours,_or_for_a_hydroxyl's_H_by_its_O's": {"In2 (9 values)": {"r²SCAN": 0.04, "LAK": 0.042, "HSE06": 0.042}, "In3 (5 values)": {"r²SCAN": 0.029, "LAK": 0.031, "HSE06": 0.03}, "InGa (6 values)": {"r²SCAN": 0.066, "LAK": 0.068, "HSE06": 0.067}}}, "the size of ²H's C_Q at an H on metal at charge −1 (with two electrons trapped on metals), in MHz": {"values": 18, "how_many_of_those_are_of_a_form_that": {"is shallow in r²SCAN, and may ionise in a larger cell": 15, "leaves a lasting rearrangement of the film": 3, "is of a sort that in HSE06 is almost never as stable as charge +1, except in Ga-rich films with no In": 18, "lies over another that a wider search found at its site": 6, "relaxes to another structure in HSE06": 2}, "mean": {"r²SCAN": 0.06, "LAK": 0.062, "HSE06": 0.061}, "standard_deviation": {"r²SCAN": 0.02, "LAK": 0.02, "HSE06": 0.02}, "least": {"r²SCAN": 0.025, "LAK": 0.027, "HSE06": 0.026}, "most": {"r²SCAN": 0.094, "LAK": 0.099, "HSE06": 0.096}, "mean_by_the_atom's_neighbours,_or_for_a_hydroxyl's_H_by_its_O's": {"In2 (5 values)": {"r²SCAN": 0.06, "LAK": 0.063, "HSE06": 0.062}, "In3 (3 values)": {"r²SCAN": 0.028, "LAK": 0.029, "HSE06": 0.029}, "InGa (7 values)": {"r²SCAN": 0.072, "LAK": 0.075, "HSE06": 0.074}}}, "the size of ¹¹⁵In's C_Q at a metal with a share of the trapped electrons at charge −1 (with two electrons trapped on metals), in MHz": {"values": 24, "how_many_of_those_are_of_a_form_that": {"is shallow in r²SCAN, and may ionise in a larger cell": 19, "leaves a lasting rearrangement of the film": 3, "is of a sort that in HSE06 is almost never as stable as charge +1, except in Ga-rich films with no In": 24, "lies over another that a wider search found at its site": 9, "relaxes to another structure in HSE06": 2}, "mean": {"r²SCAN": 239, "LAK": 248, "HSE06": 255}, "standard_deviation": {"r²SCAN": 90, "LAK": 92, "HSE06": 95}, "least": {"r²SCAN": 81, "LAK": 77, "HSE06": 87}, "most": {"r²SCAN": 471, "LAK": 478, "HSE06": 498}, "mean_by_the_atom's_neighbours,_or_for_a_hydroxyl's_H_by_its_O's": {"3 O (3 values)": {"r²SCAN": 336, "LAK": 345, "HSE06": 357}, "4 O (14 values)": {"r²SCAN": 253, "LAK": 263, "HSE06": 270}, "5 O (6 values)": {"r²SCAN": 145, "LAK": 151, "HSE06": 154}}}, "the size of ¹¹⁵In's C_Q at the nearest metal to an H on metal at charge +1, in MHz": {"values": 14, "how_many_of_those_are_of_a_form_that": {"leaves a lasting rearrangement of the film": 2}, "mean": {"r²SCAN": 206, "LAK": 205, "HSE06": 217}, "standard_deviation": {"r²SCAN": 109, "LAK": 109, "HSE06": 114}, "least": {"r²SCAN": 87, "LAK": 86, "HSE06": 92}, "most": {"r²SCAN": 512, "LAK": 508, "HSE06": 536}, "mean_by_the_atom's_neighbours,_or_for_a_hydroxyl's_H_by_its_O's": {"4 O and 1 H (3 values)": {"r²SCAN": 222, "LAK": 220, "HSE06": 235}, "5 O and 1 H (10 values)": {"r²SCAN": 210, "LAK": 209, "HSE06": 221}}}, "the size of ¹¹⁵In's C_Q at the nearest metal to an H on metal at charge −1 (with two electrons trapped on metals), in MHz": {"values": 8, "how_many_of_those_are_of_a_form_that": {"is shallow in r²SCAN, and may ionise in a larger cell": 6, "lies over another that a wider search found at its site": 3, "is of a sort that in HSE06 is almost never as stable as charge +1, except in Ga-rich films with no In": 8, "relaxes to another structure in HSE06": 1}, "mean": {"r²SCAN": 323, "LAK": 320, "HSE06": 338}, "standard_deviation": {"r²SCAN": 170, "LAK": 168, "HSE06": 178}, "least": {"r²SCAN": 77, "LAK": 76, "HSE06": 80}, "most": {"r²SCAN": 600, "LAK": 593, "HSE06": 627}, "mean_by_the_atom's_neighbours,_or_for_a_hydroxyl's_H_by_its_O's": {"4 O and 1 H (4 values)": {"r²SCAN": 359, "LAK": 355, "HSE06": 377}, "5 O and 1 H (4 values)": {"r²SCAN": 288, "LAK": 286, "HSE06": 299}}}, "the size of ¹⁷O's C_Q at the most changed O within 4 Å at charge +1, in MHz": {"values": 24, "how_many_of_those_are_of_a_form_that": {"lies over another that a wider search found at its site": 1, "leaves a lasting rearrangement of the film": 3, "relaxes to another structure in HSE06": 1}, "mean": {"r²SCAN": 3.37, "LAK": 3.16, "HSE06": 3.52}, "standard_deviation": {"r²SCAN": 1.62, "LAK": 1.5, "HSE06": 1.69}, "least": {"r²SCAN": 0.93, "LAK": 0.87, "HSE06": 0.98}, "most": {"r²SCAN": 6.83, "LAK": 6.37, "HSE06": 7.08}, "mean_by_the_atom's_neighbours,_or_for_a_hydroxyl's_H_by_its_O's": {"In2Ga (4 values)": {"r²SCAN": 4.74, "LAK": 4.43, "HSE06": 4.95}, "In3 (4 values)": {"r²SCAN": 5.15, "LAK": 4.79, "HSE06": 5.4}, "In3Ga (5 values)": {"r²SCAN": 2.14, "LAK": 2.04, "HSE06": 2.22}, "In4 (7 values)": {"r²SCAN": 2.25, "LAK": 2.1, "HSE06": 2.36}}}, "the size of ¹⁷O's C_Q at the most changed O within 4 Å at charge −1 (with two electrons trapped on metals), in MHz": {"values": 18, "how_many_of_those_are_of_a_form_that": {"is shallow in r²SCAN, and may ionise in a larger cell": 15, "leaves a lasting rearrangement of the film": 3, "is of a sort that in HSE06 is almost never as stable as charge +1, except in Ga-rich films with no In": 18, "lies over another that a wider search found at its site": 6, "relaxes to another structure in HSE06": 2}, "mean": {"r²SCAN": 3.76, "LAK": 3.5, "HSE06": 3.94}, "standard_deviation": {"r²SCAN": 1.45, "LAK": 1.32, "HSE06": 1.52}, "least": {"r²SCAN": 1.62, "LAK": 1.59, "HSE06": 1.64}, "most": {"r²SCAN": 6.15, "LAK": 5.73, "HSE06": 6.35}, "mean_by_the_atom's_neighbours,_or_for_a_hydroxyl's_H_by_its_O's": {"In2Ga (5 values)": {"r²SCAN": 4.79, "LAK": 4.44, "HSE06": 4.98}, "In3 (7 values)": {"r²SCAN": 4.14, "LAK": 3.81, "HSE06": 4.38}, "In3Ga (3 values)": {"r²SCAN": 1.98, "LAK": 1.9, "HSE06": 2.06}}}, "the size of ⁷¹Ga's C_Q at a metal with a share of the trapped electrons at charge −1 (with two electrons trapped on metals), in MHz": {"values": 7, "how_many_of_those_are_of_a_form_that": {"is shallow in r²SCAN, and may ionise in a larger cell": 6, "is of a sort that in HSE06 is almost never as stable as charge +1, except in Ga-rich films with no In": 7, "lies over another that a wider search found at its site": 2, "leaves a lasting rearrangement of the film": 1, "relaxes to another structure in HSE06": 1}, "mean": {"r²SCAN": 22.3, "LAK": 23.8, "HSE06": 23.4}, "standard_deviation": {"r²SCAN": 7.1, "LAK": 6.7, "HSE06": 6.8}, "least": {"r²SCAN": 14.0, "LAK": 16.3, "HSE06": 15.8}, "most": {"r²SCAN": 35.8, "LAK": 36.2, "HSE06": 36.4}}, "the size of ⁷¹Ga's C_Q at the nearest metal to an H on metal at charge +1, in MHz": {"values": 10, "how_many_of_those_are_of_a_form_that": {"lies over another that a wider search found at its site": 1, "leaves a lasting rearrangement of the film": 1, "relaxes to another structure in HSE06": 1}, "mean": {"r²SCAN": 15.7, "LAK": 15.7, "HSE06": 16.3}, "standard_deviation": {"r²SCAN": 4.3, "LAK": 4.3, "HSE06": 4.4}, "least": {"r²SCAN": 7.8, "LAK": 7.7, "HSE06": 8.2}, "mean_by_the_atom's_neighbours,_or_for_a_hydroxyl's_H_by_its_O's": {"3 O and 1 H (7 values)": {"r²SCAN": 15.9, "LAK": 15.9, "HSE06": 16.4}, "4 O and 1 H (3 values)": {"r²SCAN": 15.3, "LAK": 15.3, "HSE06": 16.1}}}, "the size of ⁷¹Ga's C_Q at the nearest metal to an H on metal at charge −1 (with two electrons trapped on metals), in MHz": {"values": 8, "how_many_of_those_are_of_a_form_that": {"is shallow in r²SCAN, and may ionise in a larger cell": 7, "leaves a lasting rearrangement of the film": 3, "is of a sort that in HSE06 is almost never as stable as charge +1, except in Ga-rich films with no In": 8, "lies over another that a wider search found at its site": 2, "relaxes to another structure in HSE06": 1}, "mean": {"r²SCAN": 18.3, "LAK": 18.4, "HSE06": 19.1}, "standard_deviation": {"r²SCAN": 6.8, "LAK": 6.8, "HSE06": 6.9}, "least": {"r²SCAN": 10.7, "LAK": 10.7, "HSE06": 11.2}, "most": {"r²SCAN": 32.2, "LAK": 32.4, "HSE06": 33.2}}}